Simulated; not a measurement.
{"formula": "RhSi", "space_group": "P2_1/c", "property": "relaxed structure and ground state", "method": {"name": "vdW-DF3-opt2", "program": "VASP 6.6.1", "in_general": "The crystal is relaxed with density functional theory in VASP, a plane-wave PAW code, using vdW-DF3-opt2, a nonlocal van der Waals functional, with spin. DFT starts from a learned potential's guess (PET-MAD or PET-OMat) where that lies near the starting structure, and from the starting structure too where the guess goes far. A few collinear magnetic orders are tried wherever a moment survives, and the relaxation keeps the starting symmetry unless such an order lowers it. All this is at 0 K, for perfectly ordered crystals, without zero-point energy, spin–orbit coupling or a Hubbard U. VASP gives the energies, forces and stresses, and our own optimiser moves the atoms and the cell, with the stress corrected for the finite cutoff."}, "values": {"volume_Å3_per_atom": 13.3, "density_g_per_cm3": 8.18, "formation_energy_eV_per_atom": -0.785, "band_gap_eV": 0.0, "magnetic_order": "none"}, "structure": {"cell": {"a": 4.594, "b": 4.582, "c": 5.591, "beta": 115.32}, "sites": [["Rh", "4e", 0.1999, 0.1438, 0.3818], ["Si", "4e", 0.2879, 0.6476, 0.5592]], "relaxed_in": "vdW-DF3-opt2", "starting_structure": "a measured one from the Crystallography Open Database", "before_relaxation": {"space_group": "P2_1/c", "cell": {"a": 4.588, "b": 4.568, "c": 5.535, "beta": 115.92}, "sites": [["Rh", "4e", 0.1994, 0.1499, 0.3994], ["Si", "4e", 0.303, 0.638, 0.606]]}}, "measured": ["Measured at an unlisted temperature: a = 4.588 Å, b = 4.568 Å, c = 5.535 Å and β = 115.92° (Schellenberg et al., Journal of the Less-Common Metals 109, 261, 1985; COD 1540903). The relaxed volume is 2.0% larger. In the measured cell, the relaxed fractional coordinates put every atom within 0.25 Å of its measured place."], "notes_on_the_results": {"notes": ["Relaxed RhSi: space group P2_1/c, 8 atoms in the primitive cell, 13.30 Å³ per atom, 8.18 g/cm³", "Neighbours: Rh has 7 Si (6 at 2.41 to 2.58 and 1 at 3.00 Å) and 6 Rh at 2.82 to 2.99 Å. Si has 7 Rh (6 at 2.41 to 2.58 and 1 at 3.00 Å) and 4 Si (1 at 2.68, 1 at 2.79 and 2 at 2.95 Å).", "DFT ends in this structure both from the starting structure and from a learned potential's guess.", "Formation energy: −0.785 eV per atom, from fcc Rh (space group Fm-3m) and Si (space group Fd-3m).", "Magnetism: no moments. No lower state came from starting with parallel spins.", "Band gap (vdW-DF3-opt2): none, as the valence and conduction bands overlap, by at least 0.44 eV. The density of states at the Fermi level, averaged over about 0.1 eV, is 0.08 per eV per atom."]}, "run_times": {"this_calculation": ["VASP, vdW-DF3-opt2 single point, 5 runs (8 atoms): from 42 s (48 k-points, spin-polarised, light settings) to 98 s (420 k-points) on 16 vCPUs (AMD EPYC), summing to 5.2 min.", "The learned potential PET-OMat, finite-difference Hessian to precondition DFT's relaxation, 3 runs (8 atoms): 11 to 13 s each on 4 vCPUs (AMD EPYC), summing to 37 s.", "VASP, vdW-DF3-opt2 relaxation, 3 runs (8 atoms): from 2.5 min (72 k-points, 6 steps) to 5.8 min (420 k-points, 3 steps) on 16 vCPUs (AMD EPYC), summing to 11 min.", "VASP, vdW-DF3-opt2 single point with band energies (8 atoms, 420 k-points, bands at 1,428 k-points): 7.2 min on 16 vCPUs (AMD EPYC).", "Together these used 6.4 vCPU-hours."]}}